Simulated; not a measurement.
{"formula": "TiSe2O5", "space_group": "C2/c", "property": "effective masses", "method": {"name": "r²SCAN+U+rVV10 without spin–orbit coupling or phonons, as the bare bands' conductivity masses, averaged over each edge's carriers at 300 K", "program": "The DFT code and BoltzTraP2 26.3.1", "known_error": "We have no test on the edges of a gap that may lie between d levels, whose masses depend strongly on the functional and the U."}, "notes": ["A carrier's mass is the harmonic mean over directions.", "The distance to the next band is the least at one k-point, among the states within 0.1 eV of the edge.", "Coordinates of k are in the reciprocal axes of the conventional cell.", "The remaining notes are on the crystal's structure and ground state.", "In our tests on oxides, the gap in r²SCAN with a U missed measured ones by 0.5 eV on average, and was about as often too wide as too narrow."], "structure": {"cell": {"a": 11.574, "b": 5.712, "c": 7.145, "beta": 110.08}, "sites": [["Ti", "4a", 0, 0, 0], ["Se", "8f", 0.1223, 0.4342, 0.3171], ["O", "4e", 0, 0.9068, 0.25], ["O", "8f", 0.1219, 0.2531, 0.5072], ["O", "8f", 0.1232, 0.2522, 0.1289]], "relaxed_in": "r²SCAN+U+rVV10 (U = 1.4 eV on Ti)", "starting_structure": "a calculated one from the Open Quantum Materials Database"}, "values": {"electron_mass_mₑ": 1.3, "electron_masses_by_direction_mₑ": {"at 17° from the normal to the bc plane": 0.5, "at 17° from c": 4.2, "along b": 7.6}, "electron_density_of_states_mass_mₑ": 4.7, "effective_density_of_conduction_states_at_300_K_per_cm3": 2.5e+20, "conduction_bottom_at": "zone-boundary point k = (0.5, 0.5, −0.5)", "distance_to_the_next_conduction_band_eV": 0.43, "hole_mass_mₑ": 1.6, "hole_masses_by_direction_mₑ": {"at 6° from c": 1.1, "at 6° from the normal to the bc plane": 1.8, "along b": 2.3}, "hole_density_of_states_mass_mₑ": 2.5, "effective_density_of_valence_states_at_300_K_per_cm3": 9.6e+19, "valence_top_at": "near k = (0, 0.4, 0)", "distance_to_the_next_valence_band_eV": 0.42}, "ground_state": {"method": "r²SCAN+U+rVV10", "program": "dft", "energy_above_hull_meV_per_atom": 69, "magnetic_order": "none"}, "run_times": {"this_property": ["r²SCAN+U+rVV10 single point with band energies, 6 runs (16 atoms, 200 k-points): from 8 s (bands at 19 k-points) to 22 s (bands at 320 k-points) on 16 vCPUs, summing to 96 s.", "BoltzTraP2, band interpolation and Boltzmann transport (16 atoms, 4 bands, 606 irreducible k-points): 38 s on 4 vCPUs (AMD EPYC).", "Together these used 28 vCPU-minutes."]}}